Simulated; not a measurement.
{"formula": "YbI2", "space_group": "P-3m1", "property": "electric field gradients and quadrupole couplings", "method": {"name": "r²SCAN+rVV10", "program": "dft", "known_error": "In our tests on 74 crystals, 83 quadrupole couplings of various elements lay typically 10% from the measured ones, and within 25% four times in five, though small ones can be far off."}, "notes": ["The gradients are for atoms at rest. Vzz is the tensor's principal value of largest size. A coupling is the size of eQVzz/h, for the isotope's tabulated quadrupole moment Q (Stone, IAEA, INDC(NDS)-0833, 2021).", "Spin–orbit coupling is left out, which can move the gradients at and beside Yb and I. In our tests it moved some heavy elements' by next to nothing, and Bi's in Bi₂Se₃ by over half.", "The remaining notes are on the crystal's structure and ground state.", "r²SCAN binds trivalent Yb too weakly, by about 0.6 eV for each Yb atom beyond its usual error, and divalent YbCl₂ by 0.4, in our tests against measurement.", "r²SCAN puts ytterbium's filled 4f states too high, so the real gap may be much wider than r²SCAN's.", "The ground state's two gaps alone don't show whether spin–orbit coupling has inverted the bands.", "With spin–orbit coupling a gap in r²SCAN+rVV10 is usually too narrow, unless the bands are inverted, so it needn't be nearer the real one than the gap without."], "values": {"sites": {"Yb": {"Vzz_1e21_V_per_m2": -0.101, "asymmetry": 0.0}, "I": {"Vzz_1e21_V_per_m2": -0.93, "asymmetry": 0.0, "Vzz_axis": "along c", "isotope": "127I", "quadrupole_coupling_size_MHz": 15.4, "highest_NQR_line_MHz": 4.63}}}, "structure": {"cell": {"a": 4.402, "c": 6.983}, "sites": [["Yb", "1a", 0, 0, 0], ["I", "2d", "1/3", "2/3", 0.256]], "relaxed_in": "r²SCAN+rVV10", "starting_structure": "a calculated one from the Materials Project"}, "ground_state": {"method": "r²SCAN+rVV10", "program": "dft", "energy_above_hull_meV_per_atom": 0, "magnetic_order": "none"}, "notes_on_the_results": {"notes": ["By Löwdin's projections, I's p orbital along the axis of Vzz holds 1.76 electrons, and the two across it 1.74 each on average. These counts move charge from anions to cations, so they compare only between sites with like neighbours, and to about 0.03 electron. In our tests an imbalance of under 0.2 electron followed the gradient poorly."]}, "run_times": {"this_property": ["r²SCAN+rVV10 single point with electric field gradients (3 atoms, 450 k-points): 6 s on 4 vCPUs (AMD EPYC).", "r²SCAN+rVV10 single point (3 atoms, 450 k-points): 7 s on 4 vCPUs (AMD EPYC).", "Together these used 52 vCPU-seconds."]}}